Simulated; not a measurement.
{"formula": "La6Au5Ge", "space_group": "Immm", "property": "Mössbauer parameters", "of": {"nucleus": "197Au"}, "method": {"name": "r²SCAN", "program": "dft", "known_error": "Those of linear gold(I) were 11 to 38% too small, and those of square-planar gold(III) up to 1.9 mm/s off, most of all where the measured one is near zero."}, "notes": ["Spin–orbit coupling is left out, which can move the gradients at and beside Au. In our tests it moved some heavy elements' by next to nothing, and Bi's in Bi₂Se₃ by over half.", "The line was fitted to shifts from −1.47 to +2.45 mm/s, so one outside that range may be further off."], "caution": "Some of these results are doubtful; see the notes after them.", "values": {"sites": {"Au1": {"isomer_shift_mm_per_s": null, "quadrupole_splitting_mm_per_s": -0.8, "Vzz_1e21_V_per_m2": -6.96, "asymmetry": 0.72, "Vzz_axis": "along c"}, "Au2": {"isomer_shift_mm_per_s": null, "quadrupole_splitting_mm_per_s": -0.38, "Vzz_1e21_V_per_m2": -3.34, "asymmetry": 0.67, "Vzz_axis": "along c"}, "Au3": {"isomer_shift_mm_per_s": null, "quadrupole_splitting_mm_per_s": 0.09, "Vzz_1e21_V_per_m2": 0.8, "asymmetry": 0.49, "Vzz_axis": "along a"}}}, "structure": {"cell": {"a": 5.264, "b": 7.549, "c": 16.198}, "sites": [["La", "4g", 0, 0.2557, 0], ["La", "8l", 0, 0.2459, 0.3365], ["Au", "2b", 0, 0.5, 0.5], ["Au", "4i", 0, 0, 0.1672], ["Au", "4j", 0.5, 0, 0.3195], ["Ge", "2c", 0.5, 0.5, 0]], "relaxed_in": "r²SCAN", "starting_structure": "a calculated one from the Alexandria database"}, "ground_state": {"method": "r²SCAN", "program": "dft", "energy_above_hull_meV_per_atom": 75, "magnetic_order": "none"}, "notes_on_the_results": {"notes": ["The parameters are for atoms at rest. Velocities are for the γ ray of 77.3 keV. The splitting has the sign of eQVzz, for the ground level's tabulated quadrupole moment Q of +547 mb (Stone, IAEA, INDC(NDS)-0833, 2021). A site's number counts its element's sites in the structure's order.", "At Au1 the isomer shift comes out as +6.98 mm/s.", "At Au1, a coarser mesh of k-points changes the quadrupole splitting by 0.05 mm/s.", "At Au2 the isomer shift comes out as +6.41 mm/s.", "At Au2, a coarser mesh of k-points changes the quadrupole splitting by 0.04 mm/s.", "At Au3 the isomer shift comes out as +6.88 mm/s.", "At Au3, a coarser mesh of k-points changes the quadrupole splitting by 0.02 mm/s.", "By Löwdin's projections in the DFT code, Au1's d orbitals hold 9.61 electrons, and dxy + dx²−y² − (dxz + dyz)/2 − dz² is +0.01, with z along the axis of Vzz; Au2's d orbitals hold 9.60 electrons, and dxy + dx²−y² − (dxz + dyz)/2 − dz² is 0.00, with z along the axis of Vzz; Au3's d orbitals hold 9.60 electrons, and dxy + dx²−y² − (dxz + dyz)/2 − dz² is 0.00, with z along the axis of Vzz. These counts move charge from anions to cations, so they compare only between sites with like neighbours, and to about 0.03 electron. A positive imbalance makes Vzz more positive, but uneven p orbitals, which aren't counted, often outweigh it.", "The isomer shift is against a source in Pt, from the density at the nucleus by a straight line that is fitted to the measured shifts of 12 sites. It misses those by nearly a fifth of their range, so the shift isn't given as a value."]}, "run_times": {"this_property": ["r²SCAN single point with electric field gradients (12 atoms, 576 k-points): 2.6 min on 4 vCPUs (Intel Xeon).", "r²SCAN single point with electric field gradients on a coarser k-mesh as a check (12 atoms, 320 k-points): 90 s on 4 vCPUs (Intel Xeon).", "r²SCAN single point (12 atoms, 320 k-points): 33 s on 16 vCPUs (Intel Xeon).", "Together these used 25 vCPU-minutes."]}}